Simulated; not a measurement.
{"formula": "Cm(HF)(BF4)2F", "space_group": "P2_1/m", "property": "refractive index and optical absorption", "method": {"name": "r²SCAN by independent particles, moved to HSE06's gap, without excitons, local fields, phonons or spin–orbit coupling", "program": "dft", "known_error": "We have no test on magnets, and in our tests on 54 other crystals with direct gaps over 1.2 eV, it missed the refractive index measured below the gap by 3% on average."}, "notes": ["In a magnet one shift for all transitions is crude, and those within an ion's own shell, which colour many such crystals, are missing. If p, d or f levels of Cm form a band edge, spin–orbit coupling mixes them, which can brighten a weak or forbidden transition, though not one that parity forbids, and can shrink the spread between polarisations. r²SCAN misplaces the f levels of Cm, so the transitions from or to them are unreliable.", "Spin–orbit coupling, which is left out, narrows the band gap by an estimated 1.04 eV, and may move the onsets by as much.", "The onsets share the error of HSE06's gap. We have no test on such magnets, and in our tests on four magnetic dioxides of actinides HSE06 missed the measured gap by 0.3 eV on average.", "Coordinates of k are in the reciprocal axes of the conventional cell.", "The remaining notes are on the crystal's structure and ground state.", "Nearly all the compounds of Cm from which the hull is built are copies of like elements' compounds, so a missing competing phase is likelier than usual.", "The gap of a halide in r²SCAN is typically 25 to 35% too narrow, by our tests.", "With spin–orbit coupling a gap in r²SCAN is usually too narrow, so it needn't be nearer the real one than the gap without.", "r²SCAN can choose the wrong magnetic order, or give one to a crystal that really has none."], "structure": {"cell": {"a": 7.118, "b": 5.868, "c": 8.723, "beta": 112.77}, "sites": [["Cm", "2e", 0.2333, 0.25, 0.157], ["B", "2e", 0.422, 0.25, 0.8111], ["B", "2e", 0.7402, 0.25, 0.549], ["H", "2e", 0.9426, 0.25, 0.3592], ["F", "2a", 0, 0, 0], ["F", "2e", 0.2778, 0.25, 0.8861], ["F", "2e", 0.3313, 0.25, 0.6428], ["F", "2e", 0.5739, 0.25, 0.3966], ["F", "2e", 0.9208, 0.25, 0.5221], ["F", "2e", 0.9465, 0.25, 0.25], ["F", "4f", 0.266, 0.5556, 0.3594], ["F", "4f", 0.4515, 0.5554, 0.1309]], "relaxed_in": "r²SCAN", "starting_structure": "a guess, made by putting other elements into another crystal's structure, with its cell estimated from like compounds, by learned potentials and a fit to DFT's volumes"}, "values": {"refractive_index_at_long_wavelengths": 1.4, "electronic_permittivity": 1.97, "refractive_index_at_589_nm": 1.41, "birefringence_at_long_wavelengths": 0.008, "birefringence_at_589_nm": 0.008, "abbe_number": 130, "onset_of_direct_absorption_at_1_per_μm_eV": 7.95, "onset_above_band_gap_eV": 0.03, "onset_of_direct_absorption_at_10_per_μm_eV": 8.16, "direct_absorption_at_589_nm_per_μm": 0, "efficiency_of_an_ideal_solar_cell_0.5_μm_thick_by_direct_absorption_percent": 0.0}, "ground_state": {"method": "r²SCAN", "program": "dft", "energy_above_hull_meV_per_atom": 0, "magnetic_order": "antiferromagnetic"}, "notes_on_the_results": {"notes": ["Every transition is moved up by 2.89 eV, which makes the least direct gap 7.92 eV, as in HSE06. That is also its band gap.", "The transition across r²SCAN's least direct gap, at a point near k = (0, 0.25, 0), is forbidden or nearly so: its Kane energy 2|p|²/m is under 0.01 eV. No transition at that point up to 3.0 eV higher has a mean Kane energy of 1 eV.", "Some polarisation reaches 1 per μm at 7.92 eV, and at 8.07 eV all of them do, a spread of 0.15 eV. The first polarisation lies at 49° from a and the last at 24° from c, 88° apart. In between, the strongest absorption falls back to 1.7 per μm, at 7.98 eV.", "Up to 15 eV, the mean ε₂, smoothed by 0.1 eV, has peaks of 0.20 at 8.2 eV, 1.4 at 11.0 eV, 1.2 at 11.7 eV and 0.89 at 12.5 eV."]}, "run_times": {"this_property": ["HSE06 single point with band energies (28 atoms, 24 k-points, bands at 5 k-points, spin-polarised): 4.1 min on 16 vCPUs (AMD EPYC).", "r²SCAN single point with independent-particle optics, 2 runs (28 atoms, 144 k-points, spin-polarised): 2.5 min (1 k-point for the optics, 74 empty bands) and 23 min (100 empty bands, k·p interpolation between the k-points) on 16 vCPUs (Intel Xeon).", "Together these used 7.8 vCPU-hours."]}}